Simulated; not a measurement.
{"material": "amorphous SiO₂/largely crystalline HfO₂ with an oxide layer of 75% Y and 25% La", "family": "dipole layers between amorphous silica and largely crystalline hafnia", "design": {"dopant": "Y", "codopant": "La", "share": 25}, "added_cations_1e14_per_cm2": {"La": 1.81, "Y": 5.44}, "method": "Learned potentials made this structure. NEP89 quenched the two films, and PET-MAD relaxed them, and then, with every mass set to 25 u, melted the middle of the stack at 5000 K, held it at 3200 K for 4.5 ps, cooled it to 1400 K in 9 ps and then to 100 K, and relaxed it. r²SCAN at 500 eV (PAW, Γ point, dipole correction) then relaxed it for up to 12 steps, towards 0.12 eV/Å. Atoms tagged 0 stayed where the potentials put them, and those tagged 2 moved as one body. The undoped stacks' and crystalline oxides' values were calculated beforehand in the DFT code, with the same PAW files. A threshold shift is the vacuum step of a blank, which is the same stack with a layer of HfO₂, less this stack's.", "check_against_measurements": "This method missed its check: for six elements, differences between mean shifts were 0.32 V off, where 0.25 was allowed and predicting no change gives 0.44. That supports a large change's direction, and not its size. The other quantities are unchecked. Measured with Y alone, in other stacks: −0.14 V for 0.1 nm of its oxide, and −0.22 V for 0.7 nm (Zheng et al., IEEE Transactions on Electron Devices, 2022).", "limits": "There is no silicon channel, gate metal or fixed charge, and the layer was put at the interface by hand. The potentials have no explicit long-range electrostatics. PET-MAD's energies favour large dipoles more than r²SCAN's do, so it probably exaggerates differences between layers. The slab's free faces can set its gap. The melt's height is fixed by an assumed volume for each oxide, which the added thickness mostly repeats.", "note": "This is one small glass. Its step scatters from glass to glass by 0.6 to 1.2 V, depending on the layer, so only the mean of many is a prediction. A state's shares are as the DFT code divides it among the atoms, and another division would give other shares.", "zero_of_the_shifts": "The blank only adds HfO₂ to HfO₂, which should shift nothing, yet its vacuum step lies 0.26 ± 0.05 V from that of the stack with no layer, for an unknown cause. So the zero of these shifts is unsure by about that much, and those from the blank were mostly more negative than the measured ones.", "threshold_shift_of_all_cells_V": {"mean": -0.357, "standard_error": 0.072, "cells": 128, "mean_from_the_stack_with_no_layer": -0.092}, "r2SCAN": {"vacuum_step_hafnia_less_silica_eV": -0.733, "slab_gap_eV": 3.987, "highest_filled_state_shares": {"Si": 0.0, "O": 0.96, "Hf": 0.04, "Y": 0.0, "La": 0.0}, "lowest_empty_state_shares": {"Si": 0.05, "O": 0.21, "Hf": 0.01, "Y": 0.02, "La": 0.72}, "threshold_shift_V": -0.118, "largest_force_left_eV_per_angstrom": 0.479, "dopants": {"La": {"effective_coordination_number": 5.16, "oxygen_bond_angstrom": 2.413, "share_of_its_oxygens_on_Si": 0.8, "share_of_its_oxygens_on_Hf": 0.3}, "Y": {"effective_coordination_number": 5.5, "oxygen_bond_angstrom": 2.266, "share_of_its_oxygens_on_Si": 0.63, "share_of_its_oxygens_on_Hf": 0.59}}, "Si_O_Si_bridges": 35, "oxygens_on_one_Si": 25, "O_O_bonds": 0}, "structure_from_the_learned_potentials": {"cell_angstrom": [10.5, 10.5, 29.0], "elements": "Si O Si O O O O O O Si O O O O Si Si O Si O Si O O O O Si O Si Si O O Si O O Si Si Si O O O Si O Si O O O Si Si Si Si O O O O O O O O O O O Si Si O O Si O O Si O O O O O O O Hf Hf O O Hf O O O Hf O O Hf O Hf O O Hf O Hf O O Hf Hf O O Hf O O Hf O O O O Hf Hf Hf O O O O O Hf O Hf O O O O O O O O Hf Hf O O O Hf Hf Hf O O O O O O Hf Hf O O Y O O O La Y Y O Y O O O La O Y O Y O O", "tags": "00010100001101010001111001111001111101100101001000011001000111011110001111212111112121212121211111221211212122221112212222211211122122121222122211111111111111111111", "positions_angstrom": [[9.522, 5.212, 6.344], [1.116, 10.161, 7.555], [8.882, 2.516, 6.338], [2.445, 8.907, 12.046], [2.77, 6.05, 5.512], [4.326, 3.915, 12.58], [8.828, 3.955, 5.561], [6.67, 3.954, 8.91], [2.35, 8.626, 5.63], [1.227, 9.735, 5.965], [3.667, 6.318, 18.118], [1.795, 4.0, 12.969], [7.623, 1.512, 6.071], [4.277, 8.068, 10.248], [9.323, 7.994, 6.284], [3.449, 4.43, 9.098], [2.025, 3.406, 5.25], [4.542, 7.228, 8.795], [2.175, 1.933, 7.3], [3.852, 8.118, 11.882], [10.101, 2.808, 11.564], [0.504, 1.51, 9.405], [0.093, 0.834, 17.873], [5.944, 7.46, 7.976], [6.15, 8.318, 6.596], [6.772, 0.456, 13.107], [9.873, 8.266, 15.767], [9.984, 8.008, 9.355], [2.927, 0.343, 9.24], [8.635, 5.38, 7.712], [1.447, 2.0, 5.843], [6.37, 9.933, 10.069], [5.868, 2.082, 10.776], [7.869, 10.215, 9.699], [2.912, 3.406, 11.874], [4.812, 5.291, 18.773], [1.71, 0.561, 5.122], [4.23, 3.041, 9.138], [8.854, 8.895, 9.993], [3.375, 7.465, 6.08], [9.518, 6.581, 5.502], [9.206, 4.163, 11.643], [7.717, 8.217, 6.176], [4.422, 5.705, 9.316], [3.365, 7.484, 7.706], [2.111, 4.739, 6.226], [1.414, 3.943, 14.572], [8.258, 4.146, 8.687], [6.875, 0.624, 7.237], [3.033, 4.495, 7.521], [9.944, 7.774, 7.79], [2.941, 1.809, 11.804], [5.068, 6.137, 20.155], [5.924, 9.937, 6.689], [8.842, 2.826, 7.936], [0.167, 0.227, 11.737], [4.935, 7.755, 5.625], [0.576, 4.932, 6.724], [10.242, 9.147, 5.596], [0.488, 7.301, 10.286], [10.12, 1.364, 10.773], [5.772, 2.687, 9.298], [5.98, 1.523, 8.229], [9.08, 6.821, 15.791], [5.5, 10.145, 13.767], [8.916, 4.546, 10.095], [4.936, 9.174, 12.553], [1.67, 0.915, 8.453], [10.326, 1.927, 5.966], [8.086, 10.448, 8.082], [2.542, 4.282, 10.479], [3.682, 6.75, 12.706], [3.014, 1.266, 17.999], [9.734, 1.092, 14.77], [1.566, 4.64, 23.873], [1.691, 9.941, 17.675], [8.571, 6.086, 22.343], [0.522, 8.511, 16.899], [6.789, 7.206, 18.139], [10.44, 7.46, 19.772], [6.095, 4.659, 17.97], [10.496, 3.389, 17.98], [6.814, 2.25, 21.867], [0.061, 2.154, 19.673], [1.559, 2.197, 23.811], [8.57, 1.007, 10.397], [3.315, 3.493, 23.45], [1.52, 8.751, 19.44], [6.816, 3.5, 23.454], [4.814, 1.127, 20.144], [5.069, 9.891, 23.87], [3.169, 2.319, 19.817], [10.313, 7.492, 21.852], [3.369, 7.755, 19.653], [8.83, 1.121, 19.95], [8.106, 1.45, 16.92], [8.71, 10.463, 18.272], [3.578, 1.535, 15.952], [6.819, 10.22, 22.057], [8.572, 9.898, 23.868], [4.966, 10.482, 18.561], [3.319, 4.964, 22.058], [4.374, 3.398, 15.643], [6.988, 8.087, 19.789], [10.316, 10.219, 22.046], [7.06, 2.274, 14.815], [3.314, 2.243, 21.862], [8.297, 4.017, 16.446], [5.069, 0.834, 22.348], [10.319, 8.746, 23.436], [1.567, 0.831, 22.335], [10.308, 2.246, 21.856], [5.046, 8.839, 20.019], [9.815, 5.432, 12.472], [3.556, 9.146, 18.025], [8.567, 2.204, 23.819], [5.069, 6.082, 22.346], [1.806, 2.504, 15.253], [3.32, 8.745, 23.44], [6.829, 7.498, 21.861], [3.322, 7.491, 21.857], [3.321, 10.216, 22.049], [5.063, 4.643, 23.878], [1.726, 6.328, 20.194], [8.511, 6.424, 20.169], [1.568, 7.45, 23.805], [2.28, 10.442, 15.816], [6.286, 3.252, 16.38], [9.785, 2.52, 16.317], [8.579, 7.454, 23.818], [6.818, 4.97, 22.064], [1.524, 3.537, 19.994], [8.567, 0.838, 22.341], [1.568, 6.077, 22.339], [7.841, 0.402, 15.041], [5.062, 2.2, 23.823], [10.308, 3.945, 14.852], [5.074, 7.45, 23.816], [8.568, 4.648, 23.875], [10.318, 4.964, 22.054], [10.397, 6.196, 18.268], [6.824, 8.748, 23.446], [10.314, 3.494, 23.446], [1.57, 9.891, 23.86], [5.374, 1.403, 17.01], [8.272, 5.753, 17.906], [6.838, 9.921, 18.608], [3.86, 3.969, 18.934], [4.342, 0.75, 14.16], [1.309, 0.248, 13.587], [4.413, 0.287, 10.625], [6.164, 2.651, 12.86], [8.78, 9.444, 16.241], [8.454, 5.149, 14.451], [0.048, 8.459, 14.262], [6.306, 4.904, 14.861], [2.14, 5.242, 15.192], [1.039, 6.995, 12.581], [1.58, 0.972, 20.201], [1.672, 4.991, 18.382], [7.852, 3.93, 12.505], [4.237, 5.253, 14.324], [6.211, 9.551, 15.068], [8.987, 8.837, 19.423]]}, "structure_after_r2SCAN": {"cell_angstrom": [10.5, 10.5, 29.0], "elements": "Si O Si O O O O O O Si O O O O Si Si O Si O Si O O O O Si O Si Si O O Si O O Si Si Si O O O Si O Si O O O Si Si Si Si O O O O O O O O O O O Si Si O O Si O O Si O O O O O O O Hf Hf O O Hf O O O Hf O O Hf O Hf O O Hf O Hf O O Hf Hf O O Hf O O Hf O O O O Hf Hf Hf O O O O O Hf O Hf O O O O O O O O Hf Hf O O O Hf Hf Hf O O O O O O Hf Hf O O Y O O O La Y Y O Y O O O La O Y O Y O O", "tags": "00010100001101010001111001111001111101100101001000011001000111011110001111212111112121212121211111221211212122221112212222211211122122121222122211111111111111111111", "positions_angstrom": [[9.522, 5.212, 6.344], [1.116, 10.161, 7.555], [8.882, 2.516, 6.338], [3.132, 9.216, 12.026], [2.77, 6.05, 5.512], [4.711, 4.0, 12.267], [8.828, 3.955, 5.561], [6.67, 3.954, 8.91], [2.35, 8.626, 5.63], [1.227, 9.735, 5.965], [4.5, 6.141, 17.658], [2.351, 4.263, 13.057], [7.623, 1.512, 6.071], [4.437, 8.025, 10.225], [9.323, 7.994, 6.284], [3.482, 4.441, 9.074], [2.025, 3.406, 5.25], [4.542, 7.228, 8.795], [2.175, 1.933, 7.3], [4.26, 8.05, 11.883], [10.281, 2.7, 11.546], [0.476, 1.534, 9.321], [0.795, 0.828, 17.414], [5.944, 7.46, 7.976], [6.15, 8.318, 6.596], [7.385, 0.119, 12.918], [10.455, 8.131, 15.507], [10.035, 8.1, 9.328], [2.91, 0.361, 9.272], [8.635, 5.38, 7.712], [1.447, 2.0, 5.843], [6.368, 9.982, 10.111], [5.925, 2.012, 10.747], [7.866, 10.216, 9.714], [3.21, 3.539, 11.804], [5.576, 5.079, 18.351], [1.71, 0.561, 5.122], [4.241, 3.043, 9.184], [8.841, 8.875, 9.983], [3.375, 7.465, 6.08], [9.518, 6.581, 5.502], [9.395, 4.058, 11.549], [7.717, 8.217, 6.176], [4.465, 5.696, 9.272], [3.365, 7.484, 7.706], [2.111, 4.739, 6.226], [1.979, 3.825, 14.593], [8.258, 4.146, 8.687], [6.875, 0.624, 7.237], [3.033, 4.495, 7.521], [9.944, 7.774, 7.79], [3.049, 1.948, 11.828], [5.847, 5.904, 19.718], [5.924, 9.937, 6.689], [8.842, 2.826, 7.936], [0.357, 0.079, 11.547], [4.935, 7.755, 5.625], [0.576, 4.932, 6.724], [10.242, 9.147, 5.596], [0.686, 7.507, 10.178], [10.208, 1.273, 10.731], [5.787, 2.672, 9.308], [5.98, 1.523, 8.229], [9.802, 6.638, 15.474], [6.071, 9.858, 13.538], [9.044, 4.475, 10.034], [5.625, 8.572, 12.622], [1.67, 0.915, 8.453], [10.326, 1.927, 5.966], [8.086, 10.448, 8.082], [2.595, 4.365, 10.476], [3.736, 6.69, 12.591], [3.621, 1.173, 17.478], [10.229, 1.002, 14.506], [2.405, 4.369, 23.381], [2.442, 9.895, 17.418], [9.41, 5.814, 21.851], [0.887, 8.636, 16.806], [7.726, 6.875, 17.706], [11.266, 7.279, 19.287], [6.885, 4.399, 17.69], [10.802, 3.366, 17.801], [7.653, 1.978, 21.375], [0.771, 1.986, 19.26], [2.398, 1.926, 23.319], [8.635, 0.976, 10.411], [4.154, 3.221, 22.958], [2.342, 8.567, 19.048], [7.655, 3.228, 22.962], [5.596, 0.863, 19.6], [5.908, 9.62, 23.378], [3.952, 2.09, 19.32], [11.152, 7.221, 21.36], [4.172, 7.552, 19.196], [9.636, 0.807, 19.538], [8.719, 1.203, 16.679], [9.566, 10.136, 17.844], [4.198, 1.28, 15.476], [7.658, 9.948, 21.565], [9.411, 9.626, 23.376], [5.838, 10.213, 18.041], [4.158, 4.692, 21.566], [5.013, 3.054, 14.857], [7.808, 7.813, 19.32], [11.154, 9.947, 21.554], [7.623, 2.143, 14.523], [4.153, 1.971, 21.37], [8.792, 3.777, 16.068], [5.908, 0.563, 21.856], [11.158, 8.475, 22.944], [2.406, 0.56, 21.843], [11.147, 1.975, 21.364], [5.873, 8.584, 19.505], [10.131, 5.306, 12.311], [4.291, 9.012, 17.59], [9.406, 1.933, 23.327], [5.908, 5.81, 21.854], [2.341, 2.273, 14.978], [4.159, 8.473, 22.948], [7.668, 7.226, 21.369], [4.161, 7.22, 21.365], [4.16, 9.944, 21.557], [5.902, 4.372, 23.386], [2.543, 6.112, 19.705], [9.403, 6.125, 19.738], [2.407, 7.178, 23.313], [2.943, 10.174, 15.449], [6.79, 3.155, 16.036], [10.308, 2.345, 16.081], [9.418, 7.182, 23.326], [7.657, 4.699, 21.572], [2.32, 3.29, 19.452], [9.406, 0.567, 21.849], [2.407, 5.806, 21.847], [8.338, 0.268, 14.787], [5.901, 1.928, 23.332], [10.888, 3.905, 14.771], [5.913, 7.179, 23.324], [9.407, 4.376, 23.383], [11.157, 4.693, 21.562], [11.245, 6.082, 17.746], [7.663, 8.476, 22.954], [11.153, 3.222, 22.954], [2.409, 9.62, 23.368], [5.955, 1.305, 16.609], [9.168, 5.316, 17.663], [7.678, 9.618, 18.12], [4.612, 3.757, 18.408], [4.914, 0.563, 13.528], [1.651, 0.23, 13.372], [4.344, 0.282, 10.702], [6.357, 2.487, 12.799], [9.255, 9.223, 15.794], [8.864, 5.058, 14.271], [0.718, 8.361, 14.067], [6.706, 4.903, 14.761], [2.838, 4.837, 15.521], [1.32, 6.898, 12.32], [2.361, 0.723, 19.662], [2.447, 4.8, 17.874], [8.054, 3.874, 12.418], [4.663, 5.208, 14.148], [6.553, 9.56, 15.046], [9.752, 8.625, 19.16]]}, "run_times": ["melt and quench of 2 cells with the learned potential PET-MAD, 64 runs (164 atoms): 2,254 to 5,238 s each on 4 vCPUs (AMD EPYC, Intel Xeon).", "r²SCAN relaxation, 128 runs (164 atoms): 128 to 759 s each on 16 vCPUs (AMD EPYC, Intel Xeon).", "HSE06 single point, 4 runs (164 atoms): 476 to 512 s each on 16 vCPUs (AMD EPYC)."]}